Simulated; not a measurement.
{"formula": "Y2TiO5", "space_group": "Pnma", "property": "Seebeck coefficient against doping and temperature", "of": {"carriers": "electrons"}, "method": {"name": "Boltzmann equation at a constant relaxation time, on HSE06's bands with spin–orbit coupling, as our own script fitted them to its levels and r²SCAN's", "program": "The DFT code and BoltzTraP2 26.3.1", "known_error": "In our only tests with gaps over 1 eV in r²SCAN, on three oxides and TiCoSb, whose gaps reach 2.2 eV, it fell short of all 14 measured coefficients, typically by a third. Our checks add no k-points between the lines that a note describes, so a value can occasionally be off by several times what they show, above all where many bands cross near an edge, as in a supercell."}, "notes": ["Each mass is that of one parabolic band with as many electrons and the same conductivity or Seebeck coefficient.", "While one sign of carrier conducts, the coefficient depends on how the relaxation time changes with energy, and not on its length. The second set of values has scattering in proportion to the density of states, which in doped crystals missed measurements by more, nearly always falling short, and sometimes had the wrong sign.", "The highest power factor is sought among the dopings of 10¹⁷ to 10²¹ per cm³ that give the coefficient the carriers' own sign, and leave the Fermi level within 0.5 eV of the gap.", "Doping only moves the Fermi level in the static crystal's bands, which is crude at 10²¹ per cm³. Phonon drag and polarons are left out, and whether the crystal can be so doped or so heated isn't calculated.", "The remaining notes are on the crystal's structure and ground state.", "In a wide-gap oxide of Ti, V, Nb, Ta, Mo or W, the gap in r²SCAN is typically 0 to 15% below the measured edge of absorption, by our tests."], "caution": "Some of these results are doubtful; see the notes after them.", "values": {"net_doping_per_cm3": [1e+18, 1e+19, 1e+20, 1e+21], "seebeck_coefficient_microvolt_per_K": {"300 K": [-656, -457, -259, -74], "600 K": [-715, -516, -318, -124], "900 K": [-751, -553, -354, -159]}, "seebeck_coefficient_with_scattering_by_density_of_states_microvolt_per_K": {"300 K": [-645, -447, -249, -64], "600 K": [-698, -499, -301, -101], "900 K": [-726, -528, -329, -128]}, "seebeck_coefficient_by_axis_microvolt_per_K": {"a": {"300 K": [null, null, null, null], "600 K": [null, null, null, null], "900 K": [null, null, null, null]}, "b": {"300 K": [-659, -461, -263, -83], "600 K": [-726, -527, -329, -138], "900 K": [-765, -566, -368, -174]}, "c": {"300 K": [-652, -453, -255, null], "600 K": [-700, -501, -302, null], "900 K": [-728, -529, -331, -130]}}, "conductivity_over_relaxation_time_1e18_per_ohm_m_s": {"300 K": [0.013, 0.13, 1.3, 11], "600 K": [0.011, 0.11, 1.1, 10], "900 K": [0.0094, 0.094, 0.93, 8.3]}, "conductivity_over_relaxation_time_by_axis_1e18_per_ohm_m_s": {"a": {"300 K": [null, null, null, null], "600 K": [null, null, null, null], "900 K": [null, null, null, null]}, "b": {"300 K": [0.021, 0.21, 2.1, 19], "600 K": [0.019, 0.19, 1.9, 18], "900 K": [0.017, 0.17, 1.7, 16]}, "c": {"300 K": [0.017, 0.17, 1.7, 15], "600 K": [0.014, 0.14, 1.4, 12], "900 K": [0.011, 0.11, 1.1, 8.8]}}, "fermi_level_above_the_conduction_band_bottom_eV": {"300 K": [-0.14, -0.08, -0.02, 0.09], "600 K": [-0.33, -0.21, -0.09, 0.07], "900 K": [-0.54, -0.36, -0.18, 0.03]}, "conductivity_mass_in_electron_masses": {"300 K": [2.2, 2.2, 2.2, 2.5], "600 K": [2.5, 2.5, 2.5, 2.8], "900 K": [3.0, 3.0, 3.0, 3.4]}, "seebeck_mass_in_electron_masses": {"300 K": [3.5, 3.5, 3.4, 2.6], "600 K": [2.8, 2.8, 2.7, 2.4], "900 K": [2.5, 2.5, 2.4, 2.2]}, "highest_power_factor_over_relaxation_time_1e10_W_per_m_K2_s": {"300 K": 10, "600 K": 17, "900 K": 22}, "doping_at_that_power_factor_per_cm3": {"300 K": 3e+20, "600 K": 5e+20, "900 K": 7e+20}, "seebeck_coefficient_at_that_power_factor_microvolt_per_K": {"300 K": -172, "600 K": -177, "900 K": -184}, "gap_of_these_bands_eV": 5.19}, "structure": {"cell": {"a": 10.34, "b": 3.687, "c": 11.242}, "sites": [["Y", "4c", 0.1158, 0.25, 0.2232], ["Y", "4c", 0.1363, 0.25, 0.5563], ["Ti", "4c", 0.1735, 0.25, 0.8809], ["O", "4c", 0.0063, 0.25, 0.846], ["O", "4c", 0.2248, 0.25, 0.0429], ["O", "4c", 0.256, 0.25, 0.7299], ["O", "4c", 0.2653, 0.25, 0.3836], ["O", "4c", 0.4944, 0.25, 0.1052]], "relaxed_in": "r²SCAN", "starting_structure": "a calculated one from the Materials Project"}, "ground_state": {"method": "r²SCAN", "program": "dft", "energy_above_hull_meV_per_atom": 0, "magnetic_order": "none"}, "notes_on_the_results": {"notes": ["The bands are r²SCAN's, corrected by a fit to HSE06's own levels at 38 k-points. Near the edges the fit misses a point that is left out of it by about 8 meV, on average.", "The bands have a gap of 5.19 eV, against a gap of 3.86 eV in r²SCAN with spin–orbit coupling.", "Within 0.3 eV of their bottom, the conduction bands have minima at Γ (one valley), at the zone-boundary point k = (0.5, 0, 0) (one valley), at the zone-boundary point k = (0, 0, 0.5) (one valley, 0.19 eV higher) and at the zone-boundary point k = (0.5, 0, 0.5) (one valley, 0.21 eV higher). Here k is in the reciprocal axes of the conventional cell. Valleys with a barrier of under 15 meV between them count as one. Where two bands cross, the interpolation can make the crossing look like a valley.", "The sums count the calculated bands' states within 1.2 eV of the band edges, with BoltzTraP2's limit on the Fermi function's argument (fd._FD_XMAX) set to 60. For the second set, our script finds the mean squared velocity at each energy in bins of 0.005 meV, on up to eight randomly shifted k-meshes.", "BoltzTraP2 interpolated the bands from 245 k-points that symmetry leaves distinct, and misses further points near the edges by about 1 meV. The crystal's lattice planes lie up to 11.2 Å apart, so each k-point near a band edge was put on a line of 12 across the zone, at right angles to those planes. As a check, the sums were repeated with lines of half as many, and with a Fourier series that is smoother from one line to the next, each time with other random shifts. That changes the given tables of Seebeck coefficients and conductivities by 5% or less, with a coefficient's size taken as at least 86 μV/K and at most 500. Any that it changes by over 5%, or doesn't give, is null, as is an axis's coefficient wherever its conductivity is. So is any mass or power factor that rests on one, or itself changes by over 10%, or whose best doping isn't settled. The values along an axis are null wherever it conducts under 2% as well as the best, since the fit's errors of a few meV can exceed the bands' own dispersion along it.", "The values without an axis are for grains of all orientations side by side. It can conduct under 5% as well along a as it does at best, so the coefficient there is of little use."]}, "run_times": {"this_property": ["r²SCAN+SOC single point with band energies, 8 runs (32 atoms, 24 k-points): from 19 s (bands at 8 k-points) to 2.5 min (bands at 55 k-points) on 16 vCPUs, summing to 10 min.", "Gaussian-process model of a hybrid's correction to the bands, 3 runs: 1 to 2 s each on 4 vCPUs (AMD EPYC), summing to 5 s.", "HSE06+SOC single point with band energies, 5 runs (32 atoms, 12 k-points, bands at 6 k-points, light settings): 2.2 to 2.5 min each on 32 vCPUs (AMD EPYC), summing to 12 min.", "BoltzTraP2, band interpolation and Boltzmann transport, 3 runs (32 atoms, 34 bands): from 35 s (126 irreducible k-points) to 44 s (245 irreducible k-points) on 4 vCPUs (Intel Xeon), summing to 1.9 min.", "BoltzTraP2, band interpolation and search for valleys (32 atoms, 34 bands, 87 irreducible k-points): 2 s on 4 vCPUs (Intel Xeon).", "Together these used 9.2 vCPU-hours."]}}